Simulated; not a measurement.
{"material": "amorphous SiO₂/largely crystalline HfO₂ with an oxide layer of 50% Al and 50% Ra", "family": "dipole layers between amorphous silica and largely crystalline hafnia", "design": {"dopant": "Ra", "codopant": "Al", "share": 50}, "added_cations_1e14_per_cm2": {"Al": 3.63, "Ra": 3.63}, "method": "Learned potentials made this structure. NEP89 quenched the two films, and PET-MAD relaxed them, and then, with every mass set to 25 u, melted the middle of the stack at 5000 K, held it at 3200 K for 4.5 ps, cooled it to 1400 K in 9 ps and then to 100 K, and relaxed it. r²SCAN at 500 eV (PAW, Γ point, dipole correction) then relaxed it for up to 12 steps, towards 0.12 eV/Å. Atoms tagged 0 stayed where the potentials put them, and those tagged 2 moved as one body. The undoped stacks' and crystalline oxides' values were calculated beforehand in the DFT code, with the same PAW files. A threshold shift is the vacuum step of a blank, which is the same stack with a layer of HfO₂, less this stack's.", "check_against_measurements": "This method missed its check: for six elements, differences between mean shifts were 0.32 V off, where 0.25 was allowed and predicting no change gives 0.44. That supports a large change's direction, and not its size. The other quantities are unchecked. Measured with Al alone, in other stacks: +40 mV for each 10¹⁴/cm² (Suarez-Segovia et al., IEEE Electron Device Letters), and +0.12 V for 0.56 nm of its oxide (Zheng et al., IEEE Transactions on Electron Devices, 2022). No measured shift was compared for Ra.", "limits": "There is no silicon channel, gate metal or fixed charge, and the layer was put at the interface by hand. The potentials have no explicit long-range electrostatics. PET-MAD's energies favour large dipoles more than r²SCAN's do, so it probably exaggerates differences between layers. The slab's free faces can set its gap. The melt's height is fixed by an assumed volume for each oxide, which the added thickness mostly repeats.", "note": "This is one small glass. Its step scatters from glass to glass by 0.6 to 1.2 V, depending on the layer, so only the mean of many is a prediction. A state's shares are as the DFT code divides it among the atoms, and another division would give other shares.", "zero_of_the_shifts": "The blank only adds HfO₂ to HfO₂, which should shift nothing, yet its vacuum step lies 0.26 ± 0.05 V from that of the stack with no layer, for an unknown cause. So the zero of these shifts is unsure by about that much, and those from the blank were mostly more negative than the measured ones.", "threshold_shift_of_all_cells_V": {"mean": -0.494, "standard_error": 0.077, "cells": 127, "mean_from_the_stack_with_no_layer": -0.227}, "r2SCAN": {"vacuum_step_hafnia_less_silica_eV": -0.788, "slab_gap_eV": 3.942, "highest_filled_state_shares": {"Si": 0.0, "O": 0.94, "Hf": 0.05, "Al": 0.01, "Ra": 0.0}, "lowest_empty_state_shares": {"Si": 0.02, "O": 0.51, "Hf": 0.39, "Al": 0.01, "Ra": 0.06}, "threshold_shift_V": -0.739, "largest_force_left_eV_per_angstrom": 0.101, "dopants": {"Al": {"effective_coordination_number": 4.22, "oxygen_bond_angstrom": 1.786, "share_of_its_oxygens_on_Si": 0.33, "share_of_its_oxygens_on_Hf": 0.53}, "Ra": {"effective_coordination_number": 5.26, "oxygen_bond_angstrom": 2.806, "share_of_its_oxygens_on_Si": 0.24, "share_of_its_oxygens_on_Hf": 0.76}}, "Si_O_Si_bridges": 43, "oxygens_on_one_Si": 10, "O_O_bonds": 0}, "structure_from_the_learned_potentials": {"cell_angstrom": [10.5, 10.5, 30.0], "elements": "Si Si O O Si O Si O Si Si O O O O O O Si O O Si O O Si O O O O O Si O O O O Si O O Si Si O O Si O Si Si O O Si Si O O O O O O Si O O O O O O O Si O O Si O Si Si O O Si O O O Hf Hf O Hf Hf O Hf Hf O O O O O O Hf O O O O O O O O O Hf Hf O O O Hf Hf O O O Hf O O O O Hf O Hf O O Hf Hf O Hf Hf Hf Hf O O O O O Hf O Hf O O O O O Hf O O O Hf O Al Al O O O Ra Al O O O O Ra Ra Al O O Ra", "tags": "101011110001111000100001101100000001100111100011101010011100011000010001112212221112122122111221222121121112122221211122121121211122221121211122111111111111111111", "positions_angstrom": [[1.852, 5.67, 13.461], [3.743, 7.962, 6.497], [0.618, 5.364, 12.453], [6.683, 7.696, 8.392], [10.033, 5.048, 11.256], [1.362, 7.951, 9.788], [6.916, 0.287, 11.97], [2.694, 5.603, 9.555], [7.82, 4.75, 7.55], [2.595, 2.684, 7.826], [5.491, 1.182, 6.663], [9.796, 9.842, 13.139], [5.975, 5.204, 12.848], [6.121, 1.586, 12.521], [5.978, 10.081, 10.81], [7.615, 5.301, 9.068], [2.109, 6.927, 8.806], [10.08, 1.79, 8.662], [6.495, 6.68, 10.87], [6.416, 6.373, 9.276], [4.412, 10.348, 8.625], [3.906, 3.559, 8.145], [4.159, 0.345, 7.089], [8.36, 0.722, 11.413], [6.973, 9.679, 13.123], [9.396, 4.462, 7.386], [4.128, 3.194, 12.969], [4.167, 1.407, 10.844], [6.806, 7.455, 6.78], [1.114, 6.364, 7.674], [6.284, 1.548, 9.16], [2.072, 2.208, 9.262], [2.573, 7.153, 5.645], [4.028, 4.717, 9.266], [5.128, 5.672, 8.613], [0.058, 3.674, 10.515], [10.232, 7.902, 9.82], [6.64, 1.864, 7.594], [7.368, 5.939, 6.524], [3.699, 0.674, 13.38], [5.519, 0.936, 17.428], [3.319, 5.644, 12.647], [9.785, 10.459, 11.634], [9.496, 8.738, 6.852], [3.752, 9.564, 6.197], [1.523, 3.654, 7.153], [4.488, 1.682, 12.435], [0.535, 2.204, 9.908], [4.606, 4.292, 10.716], [0.493, 5.216, 5.457], [7.899, 7.118, 13.096], [6.892, 3.44, 7.317], [5.761, 10.243, 16.324], [9.544, 8.254, 8.413], [1.056, 6.641, 6.082], [9.933, 6.388, 10.329], [9.753, 9.089, 10.771], [0.399, 1.06, 11.11], [3.296, 7.754, 8.061], [2.926, 1.389, 6.936], [8.011, 1.134, 7.197], [2.472, 9.952, 16.336], [4.538, 4.616, 12.3], [10.473, 7.84, 5.9], [5.292, 7.533, 6.164], [9.605, 1.288, 7.168], [10.063, 10.273, 6.787], [5.161, 0.601, 9.834], [0.107, 3.94, 6.449], [7.954, 8.522, 6.31], [10.096, 2.412, 6.06], [7.284, 5.976, 12.152], [0.513, 2.216, 20.969], [0.901, 9.084, 20.927], [1.86, 4.024, 22.726], [8.58, 0.523, 24.108], [8.628, 2.171, 17.997], [4.579, 7.529, 22.533], [3.333, 0.525, 24.118], [5.994, 2.274, 23.007], [9.252, 0.344, 18.853], [3.678, 8.919, 17.485], [3.731, 0.287, 20.383], [9.831, 4.027, 22.522], [7.723, 8.988, 17.712], [9.83, 0.526, 22.526], [4.629, 2.278, 24.484], [5.069, 7.598, 18.302], [4.579, 0.529, 22.53], [0.747, 5.775, 23.008], [1.807, 4.109, 19.765], [0.476, 5.986, 20.911], [8.536, 2.711, 20.091], [9.828, 7.526, 22.523], [1.86, 7.527, 22.728], [6.773, 1.04, 18.469], [9.878, 2.278, 24.482], [7.438, 9.276, 24.532], [7.437, 5.771, 24.537], [9.077, 7.256, 20.546], [5.994, 9.275, 23.01], [8.545, 5.299, 20.229], [10.282, 7.555, 18.996], [2.187, 2.275, 24.543], [1.675, 7.409, 19.869], [10.408, 0.314, 20.435], [2.662, 2.795, 17.52], [2.188, 9.276, 24.542], [4.14, 7.688, 15.844], [3.332, 7.525, 24.12], [7.109, 0.525, 22.716], [4.579, 4.032, 22.532], [1.859, 0.525, 22.73], [1.935, 7.097, 14.255], [0.746, 2.275, 23.011], [4.215, 4.991, 16.42], [6.898, 3.935, 19.974], [3.294, 6.241, 20.35], [9.878, 9.271, 24.482], [8.583, 7.522, 24.109], [10.221, 3.998, 20.288], [7.436, 2.273, 24.531], [7.388, 9.72, 19.496], [5.065, 7.447, 20.254], [0.746, 9.274, 23.011], [2.796, 6.254, 16.045], [7.11, 4.025, 22.717], [7.177, 7.628, 19.85], [5.857, 2.539, 20.944], [4.384, 0.251, 18.424], [7.106, 7.523, 22.724], [3.332, 4.025, 24.119], [9.878, 5.772, 24.479], [8.582, 4.022, 24.107], [3.271, 2.189, 20.304], [8.515, 0.971, 16.338], [4.629, 5.776, 24.494], [3.239, 8.824, 19.714], [2.186, 5.776, 24.539], [3.745, 4.196, 20.568], [1.654, 0.578, 19.318], [5.78, 5.582, 20.892], [4.631, 9.278, 24.488], [5.992, 5.773, 23.015], [5.162, 2.29, 16.693], [7.549, 9.993, 16.261], [8.403, 8.752, 13.573], [8.315, 8.746, 15.288], [1.926, 4.7, 14.764], [7.467, 3.837, 17.98], [6.867, 6.399, 16.872], [4.226, 3.565, 17.424], [4.901, 4.115, 18.954], [8.498, 4.914, 11.832], [10.497, 2.895, 18.407], [2.191, 7.331, 17.71], [2.09, 1.883, 15.145], [0.026, 9.193, 16.882], [1.782, 2.419, 19.021], [8.801, 9.349, 20.799], [5.595, 9.507, 20.722], [4.331, 8.655, 13.466]]}, "structure_after_r2SCAN": {"cell_angstrom": [10.5, 10.5, 30.0], "elements": "Si Si O O Si O Si O Si Si O O O O O O Si O O Si O O Si O O O O O Si O O O O Si O O Si Si O O Si O Si Si O O Si Si O O O O O O Si O O O O O O O Si O O Si O Si Si O O Si O O O Hf Hf O Hf Hf O Hf Hf O O O O O O Hf O O O O O O O O O Hf Hf O O O Hf Hf O O O Hf O O O O Hf O Hf O O Hf Hf O Hf Hf Hf Hf O O O O O Hf O Hf O O O O O Hf O O O Hf O Al Al O O O Ra Al O O O O Ra Ra Al O O Ra", "tags": "101011110001111000100001101100000001100111100011101010011100011000010001112212221112122122111221222121121112122221211122121121211122221121211122111111111111111111", "positions_angstrom": [[1.862, 5.472, 13.524], [3.743, 7.962, 6.497], [0.606, 5.283, 12.496], [6.683, 7.696, 8.392], [10.049, 4.989, 11.265], [1.353, 7.955, 9.777], [6.906, 0.128, 12.035], [2.694, 5.607, 9.547], [7.82, 4.75, 7.55], [2.595, 2.684, 7.826], [5.491, 1.182, 6.663], [9.86, 9.728, 13.114], [6.005, 5.122, 12.803], [6.07, 1.367, 12.652], [6.013, 10.024, 10.784], [7.615, 5.301, 9.068], [2.109, 6.927, 8.806], [10.08, 1.79, 8.662], [6.499, 6.64, 10.859], [6.416, 6.373, 9.276], [4.412, 10.348, 8.625], [3.906, 3.559, 8.145], [4.159, 0.345, 7.089], [8.341, 0.662, 11.505], [7.024, 9.468, 13.122], [9.396, 4.462, 7.386], [4.194, 3.116, 12.962], [4.201, 1.364, 10.861], [6.806, 7.455, 6.78], [1.114, 6.364, 7.674], [6.284, 1.548, 9.16], [2.072, 2.208, 9.262], [2.573, 7.153, 5.645], [4.028, 4.717, 9.266], [5.128, 5.672, 8.613], [0.097, 3.628, 10.52], [10.221, 7.864, 9.825], [6.64, 1.864, 7.594], [7.368, 5.939, 6.524], [3.555, 0.621, 13.354], [5.76, 0.388, 17.465], [3.32, 5.539, 12.68], [9.77, 10.394, 11.64], [9.496, 8.738, 6.852], [3.752, 9.564, 6.197], [1.523, 3.654, 7.153], [4.458, 1.581, 12.478], [0.542, 2.163, 9.917], [4.595, 4.264, 10.7], [0.493, 5.216, 5.457], [8.052, 6.974, 12.96], [6.892, 3.44, 7.317], [5.989, 9.68, 16.372], [9.544, 8.254, 8.413], [1.056, 6.641, 6.082], [9.975, 6.337, 10.33], [9.681, 9.039, 10.749], [0.38, 0.986, 11.069], [3.296, 7.754, 8.061], [2.926, 1.389, 6.936], [8.011, 1.134, 7.197], [2.831, 9.388, 16.218], [4.552, 4.537, 12.298], [10.473, 7.84, 5.9], [5.292, 7.533, 6.164], [9.605, 1.288, 7.168], [10.063, 10.273, 6.787], [5.19, 0.57, 9.852], [0.107, 3.94, 6.449], [7.954, 8.522, 6.31], [10.096, 2.412, 6.06], [7.31, 5.878, 12.09], [0.785, 1.635, 20.976], [1.142, 8.486, 20.948], [2.114, 3.445, 22.741], [8.833, -0.056, 24.123], [8.888, 1.6, 18.035], [4.832, 6.95, 22.548], [3.587, -0.054, 24.133], [6.248, 1.696, 23.023], [9.498, -0.235, 18.881], [3.95, 8.396, 17.476], [3.989, -0.283, 20.405], [10.084, 3.448, 22.537], [7.998, 8.398, 17.683], [10.083, -0.053, 22.541], [4.883, 1.7, 24.499], [5.326, 7.078, 18.323], [4.832, -0.05, 22.545], [1.0, 5.196, 23.023], [2.069, 3.551, 19.794], [0.74, 5.424, 20.93], [8.796, 2.134, 20.124], [10.081, 6.948, 22.538], [2.113, 6.948, 22.743], [7.026, 0.45, 18.495], [10.131, 1.699, 24.497], [7.691, 8.697, 24.547], [7.69, 5.192, 24.552], [9.358, 6.679, 20.547], [6.247, 8.696, 23.025], [8.816, 4.717, 20.286], [10.554, 6.976, 18.991], [2.44, 1.697, 24.558], [1.942, 6.844, 19.86], [10.665, -0.276, 20.44], [2.926, 2.188, 17.595], [2.441, 8.697, 24.558], [4.426, 7.104, 15.852], [3.585, 6.946, 24.135], [7.362, -0.054, 22.731], [4.833, 3.454, 22.547], [2.112, -0.054, 22.745], [1.947, 6.818, 14.444], [1.0, 1.696, 23.026], [4.348, 4.402, 16.422], [7.175, 3.382, 19.981], [3.563, 5.676, 20.34], [10.132, 8.693, 24.497], [8.836, 6.943, 24.124], [10.486, 3.424, 20.306], [7.689, 1.694, 24.546], [7.663, 9.11, 19.474], [5.334, 6.882, 20.256], [0.999, 8.696, 23.026], [3.024, 5.762, 16.062], [7.363, 3.446, 22.733], [7.451, 7.034, 19.847], [6.109, 1.994, 20.953], [4.619, -0.287, 18.453], [7.359, 6.944, 22.739], [3.585, 3.446, 24.134], [10.131, 5.194, 24.494], [8.836, 3.444, 24.122], [3.532, 1.626, 20.349], [8.771, 0.449, 16.367], [4.882, 5.197, 24.509], [3.496, 8.266, 19.757], [2.439, 5.197, 24.554], [4.03, 3.634, 20.574], [1.927, -0.012, 19.369], [6.026, 5.005, 20.913], [4.884, 8.699, 24.504], [6.245, 5.194, 23.03], [5.438, 1.744, 16.728], [7.787, 9.474, 16.298], [8.492, 8.581, 13.522], [8.527, 8.34, 15.211], [1.986, 4.365, 14.711], [7.757, 3.28, 18.007], [6.974, 5.857, 16.807], [4.456, 2.992, 17.436], [5.163, 3.568, 18.944], [8.493, 4.782, 11.736], [10.766, 2.316, 18.421], [2.461, 6.816, 17.72], [2.017, 1.567, 15.282], [0.271, 8.586, 16.792], [2.055, 1.842, 19.098], [9.057, 8.758, 20.812], [5.872, 8.928, 20.739], [4.165, 8.615, 13.739]]}, "run_times": ["melt and quench of 2 cells with the learned potential PET-MAD, 64 runs (162 atoms): 1,942 to 4,843 s each on 4 vCPUs (AMD EPYC, Intel Xeon).", "r²SCAN relaxation, 128 runs (162 atoms): 213 to 3,487 s each on 16 vCPUs (AMD EPYC, Intel Xeon).", "HSE06 single point, 4 runs (162 atoms): 489 to 642 s each on 16 vCPUs (AMD EPYC)."]}